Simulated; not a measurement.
{"material": "Co₂Si on ZnO(0001)", "family": "contacts to zinc oxide and gallium oxide", "design": {"semiconductor": "ZnO", "face": "(0001)", "contact": "Co2Si"}, "name": "Co₂Si on ZnO(0001)", "semiconductor": "ZnO", "semiconductor_face": "(0001)", "contact": "Co2Si", "contact_structure": "Co₂Si type", "contact_space_group": "Pnma", "spin": "parallel moments", "terminating_element": null, "segregated_element": null, "method": "Periodic cells of alternating semiconductor and contact, each with two interfaces and its own orientation of the contact, which takes the strain. The learned potential PET-MAD chose each cell's endings and arrangement. Our DFT code then relaxed all but the semiconductor's middle in r²SCAN (PAW, 480 eV). A barrier joins r²SCAN's Fermi level to the bulk's HSE06 band edges through the electrostatic potential in that middle, with spin–orbit coupling in the valence edge. It is the named face's, and the interface energy is the mean of that face's and the opposite one's. The interface energy is against the bulk semiconductor and the strained contact, whose strain energy is the learned potential's, at the chemical potentials given, which are in the middle of any range that is left free, and against the pure element for any added atoms. That with no reservoir has each cell at the potentials that favour it least, of those that the two crystals allow. A relaxation has settled once its forces are under 0.12 eV/Å and the next step promises under 0.03 eV, or once they are under 0.35 eV/Å and two steps have gained under 0.03 eV.", "check_against_measurements": {"summary": "This method failed its comparison with measurements on such contacts. Against published electron barriers of 28 contacts on ZnO and β-Ga₂O₃, it was 0.57 eV off (root mean square), and 0.28 eV too low on average. The difference between two contacts was 0.75 eV off, which is worse than the 0.25 eV of predicting none, as it makes barriers vary with the metal far more than measured ones do. Compounds and interface energies are unchecked. That comparison came before the search was made to favour stoichiometric faces, and a rerun of most of its cases was still worse than predicting none. The calculated gaps of ZnO and β-Ga₂O₃ are only 2.50 and 4.19 eV, against a measured 3.35 (as quoted in Allen's thesis, University of Canterbury, 2008) and 4.88 (as quoted by Mock et al., Physical Review B 96, 245205, 2017), so hole barriers are probably too low. So these values are this method's, and aren't known to be a real contact's.", "properties": {}}, "notes": ["on this polar face the barrier is rough, as the potential's slope in the semiconductor's middle is followed in a straight line to the face", "every interface is clean and at 0 K; the search lets the outer 3 to 4 Å of each crystal mix, which for a reactive metal can take up most or all of the contact, as that may be only 11 Å thick", "the search is short and can miss the lowest arrangement, and the barriers have no image lowering or band bending", "the k-mesh is shifted to leave out the zone's centre, so states at a band's very edge aren't sampled; a negative barrier means that the Fermi level lies in the band, and its size is rough", "VASP supplied the band edges' small steps from the k-mesh to the true extrema, and the spin–orbit shift", "in choosing the cells, any more or less O than a stoichiometric face has was priced at whichever end of the semiconductor's range of chemical potentials favours it least", "the learned potential has no spin; in r²SCAN the moments were set parallel and no other order was tried, though the real crystal may be antiferromagnetic or nonmagnetic", "the search could add or remove outer atoms, so the element that meets the contact needn't be the one that usually ends this face"], "caution": "Some of these results are doubtful; see the notes after them.", "electron_barrier_eV": -0.5, "hole_barrier_eV": 2.99, "hse06_band_gap_eV": 2.5, "interface_energy_J_per_m2": 1.29, "interface_energy_with_no_reservoir_J_per_m2": 1.83, "values_are": "means over the cells", "cells_without_a_result": 0, "barrier_standard_error_eV": 0.27, "barrier_standard_error_is": "from the 0.27 eV by which such a contact's cells usually scatter", "chemical_potentials_against_the_elements_eV": {"Zn": -1.64, "O": -1.64, "Co": -0.25, "Si": -0.5}, "cells": [{"contact_face": "(001)", "contact_strains_percent": [6.2, -4.8], "area_angstrom2": 72.7, "formula": "Co53O72Si33Zn71", "electron_barrier_eV": -0.5, "hole_barrier_eV": 2.99, "interface_energy_J_per_m2": 1.29, "rough_electron_barrier_at_the_opposite_face_eV": 0.33, "k_mesh": [4, 2, 1], "largest_force_eV_per_angstrom": 0.335, "relaxation_settled": false, "thickest_mixed_layer_angstrom": 1.5, "contact_atoms": 86, "contact_atoms_over_3.6_angstrom_from_the_semiconductors": 54, "structure_from_the_learned_potential": {"lattice_angstrom": [[-6.478, 0.0, 0.0], [3.239, -11.219, 0.0], [2.601, 3.005, 36.616]], "species": ["Co", "Co", "Co", "Co", "Co", "Co", "Co", "Co", "Si", "Si", "Si", "Si", "Co", "Co", "Co", "Co", "Co", "Si", "Co", "Si", "Si", "Si", "O", "O", "O", "O", "O", "O", "O", "Zn", "O", "Zn", "Zn", "Zn", "Zn", "Zn", "Zn", "O", "O", "O", "O", "O", "O", "O", "O", "Zn", "Zn", "Zn", "Zn", "Zn", "Zn", "Zn", "Zn", "O", "O", "O", "O", "O", "O", "O", "O", "Zn", "Zn", "Zn", "Zn", "Zn", "Zn", "Zn", "Zn", "O", "O", "O", "O", "O", "O", "O", "O", "Zn", "Zn", "Zn", "Zn", "Zn", "Zn", "Zn", "Zn", "O", "O", "O", "O", "O", "O", "O", "O", "Zn", "Zn", "Zn", "Zn", "Zn", "Zn", "Zn", "Zn", "O", "O", "O", "O", "O", "O", "O", "O", "Zn", "Zn", "Zn", "Zn", "Zn", "Zn", "Zn", "Zn", "O", "O", "O", "O", "O", "O", "O", "O", "Zn", "Zn", "Zn", "Zn", "Zn", "Zn", "Zn", "Zn", "Zn", "Zn", "Zn", "O", "O", "O", "O", "O", "O", "Zn", "O", "Zn", "Zn", "O", "Zn", "Zn", "Zn", "Zn", "O", "O", "O", "Zn", "O", "O", "O", "Zn", "O", "Zn", "Zn", "O", "Zn", "Si", "Zn", "Si", "Si", "Si", "Co", "Co", "Co", "Co", "Si", "Co", "Co", "Co", "Si", "Si", "Si", "Si", "Co", "Co", "Co", "Co", "Co", "Co", "Co", "Co", "Si", "Si", "Si", "Si", "Co", "Co", "Co", "Co", "Co", "Co", "Co", "Co", "Si", "Si", "Si", "Si", "Co", "Co", "Co", "Co", "Co", "Co", "Co", "Co", "Si", "Si", "Si", "Si", "Co", "Co", "Co", "Co", "Co", "Co", "Co", "Co", "Si", "Si", "Si", "Si"], "cartesian_positions_angstrom": [[-2.949, -9.86, -14.836], [1.126, -6.992, -14.794], [-1.274, -4.228, -14.745], [-3.756, -1.452, -14.665], [-1.685, -0.063, -14.446], [0.745, -2.873, -14.391], [-3.157, -5.68, -14.378], [-0.958, -8.334, -14.316], [-5.916, -0.816, -13.683], [-3.52, -3.524, -13.624], [-0.916, -6.223, -13.612], [1.147, -9.25, -13.573], [-0.947, -10.561, -13.441], [-3.478, -7.96, -13.414], [0.914, -4.906, -13.302], [-1.671, -2.222, -13.091], [2.911, -10.492, -12.461], [-2.674, -0.414, -12.373], [0.773, -7.425, -12.363], [-3.905, -6.043, -12.366], [-1.869, -8.874, -12.312], [0.213, -3.875, -11.356], [-1.239, -2.974, -11.153], [-3.283, -5.636, -10.83], [-3.081, -0.256, -10.706], [-5.025, -2.951, -10.697], [-3.267, -11.143, -10.641], [-1.65, -8.431, -10.681], [1.315, -8.231, -10.604], [-3.184, -3.687, -10.296], [-0.072, -5.22, -10.396], [-4.939, -1.034, -10.193], [-1.575, -6.449, -10.122], [-0.036, -9.514, -10.047], [-3.524, -9.257, -10.081], [-1.348, -1.257, -10.054], [1.423, -6.39, -9.906], [-3.187, -3.718, -8.337], [-4.839, -0.936, -8.234], [-1.631, -6.559, -8.182], [-1.591, -0.973, -8.167], [-0.039, -9.395, -8.122], [-3.301, -9.331, -8.155], [1.617, -6.524, -8.022], [0.005, -3.716, -7.954], [-4.846, -2.832, -7.586], [-0.047, -5.542, -7.469], [-6.447, -0.008, -7.531], [-1.663, -8.416, -7.511], [-3.214, -5.549, -7.518], [-3.225, -0.068, -7.511], [-1.6, -2.847, -7.48], [1.564, -8.415, -7.453], [-1.635, -8.418, -5.551], [-3.233, -5.596, -5.56], [-4.825, -2.793, -5.572], [1.608, -8.421, -5.508], [-0.012, -5.624, -5.494], [-1.634, -2.793, -5.51], [0.005, -11.22, -5.553], [0.011, -0.0, -5.567], [-3.246, -9.361, -4.896], [1.622, -6.534, -4.903], [0.02, -3.725, -4.933], [-0.021, -9.357, -4.897], [-1.63, -6.548, -4.893], [-3.242, -3.732, -4.89], [-4.852, -0.948, -4.905], [-1.611, -0.93, -4.9], [-3.239, -9.35, -2.929], [1.619, -6.545, -2.929], [0.0, -3.74, -2.929], [0.0, -9.35, -2.929], [-1.619, -6.545, -2.929], [-3.239, -3.74, -2.929], [-4.858, -0.935, -2.929], [-1.619, -0.935, -2.929], [-1.619, -8.415, -2.296], [-3.239, -5.61, -2.296], [-4.858, -2.805, -2.296], [1.619, -8.415, -2.296], [0.0, -5.61, -2.296], [-1.619, -2.805, -2.296], [0.0, -11.219, -2.296], [0.0, 0.0, -2.296], [-1.619, -8.415, -0.316], [-3.239, -5.61, -0.316], [-4.858, -2.805, -0.316], [1.619, -8.415, -0.316], [0.0, -5.61, -0.316], [-1.619, -2.805, -0.316], [0.0, -11.219, -0.316], [0.0, 0.0, -0.316], [-3.239, -9.35, 0.316], [1.619, -6.545, 0.316], [0.0, -3.74, 0.316], [0.0, -9.35, 0.316], [-1.619, -6.545, 0.316], [-3.239, -3.74, 0.316], [-4.858, -0.935, 0.316], [-1.619, -0.935, 0.316], [-3.239, -9.35, 2.296], [1.619, -6.545, 2.296], [0.0, -3.74, 2.296], [0.0, -9.35, 2.296], [-1.619, -6.545, 2.296], [-3.239, -3.74, 2.296], [-4.858, -0.935, 2.296], [-1.619, -0.935, 2.296], [-1.619, -8.415, 2.929], [-3.239, -5.61, 2.929], [-4.858, -2.805, 2.929], [1.619, -8.415, 2.929], [0.0, -5.61, 2.929], [-1.619, -2.805, 2.929], [0.0, -11.219, 2.929], [0.0, 0.0, 2.929], [-1.628, -8.412, 4.916], [-3.258, -5.629, 4.927], [-4.859, -2.8, 4.916], [1.614, -8.409, 4.924], [-0.008, -5.614, 4.916], [-1.611, -2.825, 4.941], [-0.009, -11.219, 4.914], [0.012, 0.006, 4.917], [-3.244, -9.344, 5.532], [1.593, -6.549, 5.557], [0.031, -3.763, 5.521], [-0.009, -9.346, 5.511], [-1.621, -6.546, 5.525], [-3.26, -3.761, 5.488], [-4.859, -0.939, 5.55], [-1.616, -0.921, 5.452], [-0.058, -5.603, 8.253], [-1.61, -2.831, 7.801], [-1.624, -8.404, 8.102], [-1.608, -0.96, 7.456], [0.036, -3.749, 7.54], [1.556, -6.506, 7.56], [-4.85, -0.954, 7.541], [-3.245, -9.347, 7.536], [-1.621, -6.545, 7.513], [1.593, -8.399, 8.105], [-3.239, -3.762, 7.508], [-4.827, -2.824, 8.214], [-3.207, -0.006, 8.078], [-0.015, -9.354, 7.498], [3.224, -11.233, 8.094], [-3.258, -5.632, 8.104], [0.28, -6.663, 12.545], [-3.612, -2.83, 11.89], [1.585, -8.443, 10.059], [-4.773, -2.77, 10.148], [-3.092, -0.064, 10.042], [0.13, -9.506, 10.889], [3.15, -11.345, 10.068], [-3.1, -5.758, 10.052], [-1.495, -8.467, 10.117], [-4.814, -0.825, 10.653], [-0.403, -5.3, 10.206], [-3.497, -9.617, 10.862], [-4.226, -6.95, 11.16], [-1.964, -3.575, 11.158], [-1.598, -0.798, 11.261], [-1.866, -5.235, 11.011], [0.608, -3.935, 11.263], [-1.746, -8.042, 11.692], [0.724, -1.526, 12.867], [1.239, -9.892, 13.172], [-1.161, -2.841, 12.831], [-3.721, -0.365, 12.915], [-3.258, -8.768, 13.072], [-2.044, -6.342, 13.068], [-4.035, -5.321, 13.165], [-1.014, -0.534, 13.833], [1.267, -3.532, 13.714], [-0.671, -8.856, 13.457], [-0.623, -4.734, 14.098], [-2.808, -1.938, 14.195], [-2.149, -10.418, 14.14], [1.802, -7.596, 14.305], [-2.757, -4.148, 14.738], [-0.3, -6.881, 14.954], [-5.046, -1.267, 14.968], [2.283, -9.694, 15.174], [-0.677, -2.623, 15.262], [1.652, -5.46, 15.325], [-2.336, -8.198, 15.294], [0.13, -10.949, 15.236], [-5.019, -3.343, 16.082], [-1.008, -0.545, 16.181], [-2.67, -6.148, 16.071], [-0.217, -8.92, 16.09], [-3.056, -2.052, 16.386], [-2.162, -10.473, 16.419], [-0.725, -4.875, 16.379], [1.748, -7.663, 16.489], [0.673, -1.574, 17.284], [1.372, -9.989, 17.354], [-3.362, -4.372, 17.25], [-1.02, -7.184, 17.304], [-3.801, -0.297, 17.556], [-3.056, -8.726, 17.541], [-1.406, -3.093, 17.541], [0.925, -5.903, 17.589], [0.707, -3.795, 18.327], [-1.723, -1.005, 18.372], [-3.366, -6.606, 18.367], [-0.953, -9.408, 18.368], [-3.755, -2.398, 18.762], [3.52, -10.811, 18.778], [-1.325, -5.211, 18.789], [1.048, -8.013, 18.8], [0.621, -1.674, 19.597], [1.437, -10.107, 19.655], [-3.449, -4.491, 19.559], [-1.1, -7.312, 19.599], [-0.579, -11.378, 19.86], [-3.024, -8.62, 19.859], [-1.345, -2.973, 19.837], [1.09, -5.761, 19.858], [1.37, -3.442, 20.717], [-1.05, -0.679, 20.749], [-2.762, -6.264, 20.758], [-0.272, -9.089, 20.711], [-3.055, -1.96, 20.946], [-2.238, -10.367, 21.11], [-0.584, -4.74, 20.976], [1.779, -7.574, 20.946]]}, "structure_relaxed_in_r2scan": {"lattice_angstrom": [[-6.478, 0.0, 0.0], [3.239, -11.219, 0.0], [2.623, 2.949, 36.755]], "species": ["Co", "Co", "Co", "Co", "Co", "Co", "Co", "Co", "Si", "Si", "Si", "Si", "Co", "Co", "Co", "Co", "Co", "Si", "Co", "Si", "Si", "Si", "O", "O", "O", "O", "O", "O", "O", "Zn", "O", "Zn", "Zn", "Zn", "Zn", "Zn", "Zn", "O", "O", "O", "O", "O", "O", "O", "O", "Zn", "Zn", "Zn", "Zn", "Zn", "Zn", "Zn", "Zn", "O", "O", "O", "O", "O", "O", "O", "O", "Zn", "Zn", "Zn", "Zn", "Zn", "Zn", "Zn", "Zn", "O", "O", "O", "O", "O", "O", "O", "O", "Zn", "Zn", "Zn", "Zn", "Zn", "Zn", "Zn", "Zn", "O", "O", "O", "O", "O", "O", "O", "O", "Zn", "Zn", "Zn", "Zn", "Zn", "Zn", "Zn", "Zn", "O", "O", "O", "O", "O", "O", "O", "O", "Zn", "Zn", "Zn", "Zn", "Zn", "Zn", "Zn", "Zn", "O", "O", "O", "O", "O", "O", "O", "O", "Zn", "Zn", "Zn", "Zn", "Zn", "Zn", "Zn", "Zn", "Zn", "Zn", "Zn", "O", "O", "O", "O", "O", "O", "Zn", "O", "Zn", "Zn", "O", "Zn", "Zn", "Zn", "Zn", "O", "O", "O", "Zn", "O", "O", "O", "Zn", "O", "Zn", "Zn", "O", "Zn", "Si", "Zn", "Si", "Si", "Si", "Co", "Co", "Co", "Co", "Si", "Co", "Co", "Co", "Si", "Si", "Si", "Si", "Co", "Co", "Co", "Co", "Co", "Co", "Co", "Co", "Si", "Si", "Si", "Si", "Co", "Co", "Co", "Co", "Co", "Co", "Co", "Co", "Si", "Si", "Si", "Si", "Co", "Co", "Co", "Co", "Co", "Co", "Co", "Co", "Si", "Si", "Si", "Si", "Co", "Co", "Co", "Co", "Co", "Co", "Co", "Co", "Si", "Si", "Si", "Si"], "cartesian_positions_angstrom": [[-2.96, -9.825, -14.896], [1.106, -6.948, -14.834], [-1.322, -4.159, -14.776], [-3.744, -1.397, -14.721], [-1.721, -0.011, -14.466], [0.758, -2.831, -14.493], [-3.182, -5.632, -14.447], [-0.985, -8.274, -14.39], [-5.92, -0.751, -13.747], [-3.491, -3.485, -13.665], [-0.911, -6.124, -13.699], [1.108, -9.191, -13.619], [-0.975, -10.493, -13.448], [-3.512, -7.928, -13.446], [0.939, -4.816, -13.296], [-1.587, -2.166, -13.189], [2.898, -10.419, -12.48], [-2.846, -0.534, -12.432], [0.707, -7.33, -12.394], [-3.891, -6.017, -12.383], [-1.893, -8.808, -12.334], [0.224, -3.913, -11.275], [-1.221, -3.024, -11.016], [-3.257, -5.647, -10.828], [-3.099, -0.322, -10.733], [-5.004, -2.984, -10.625], [-3.26, -11.141, -10.625], [-1.642, -8.415, -10.684], [1.328, -8.286, -10.586], [-3.132, -3.692, -10.286], [-0.03, -5.305, -10.362], [-4.955, -1.048, -10.177], [-1.573, -6.463, -10.088], [-0.045, -9.55, -10.075], [-3.498, -9.254, -10.062], [-1.359, -1.241, -10.078], [1.494, -6.455, -9.903], [-3.181, -3.74, -8.31], [-4.84, -0.951, -8.21], [-1.634, -6.579, -8.149], [-1.592, -0.986, -8.164], [-0.047, -9.422, -8.131], [-3.296, -9.344, -8.127], [1.629, -6.544, -8.004], [0.01, -3.733, -7.901], [-4.836, -2.848, -7.59], [-0.036, -5.567, -7.477], [-6.451, -0.025, -7.535], [-1.656, -8.441, -7.502], [-3.212, -5.561, -7.499], [-3.222, -0.085, -7.51], [-1.598, -2.853, -7.48], [1.553, -8.44, -7.464], [-1.633, -8.426, -5.535], [-3.231, -5.603, -5.538], [-4.82, -2.799, -5.559], [1.605, -8.431, -5.506], [-0.008, -5.635, -5.484], [-1.632, -2.799, -5.496], [0.008, -11.228, -5.544], [0.012, -0.008, -5.558], [-3.248, -9.367, -4.905], [1.624, -6.544, -4.91], [0.023, -3.733, -4.951], [-0.019, -9.365, -4.902], [-1.625, -6.554, -4.898], [-3.239, -3.735, -4.892], [-4.851, -0.954, -4.913], [-1.608, -0.936, -4.905], [-3.239, -9.35, -2.929], [1.619, -6.545, -2.929], [0.0, -3.74, -2.929], [0.0, -9.35, -2.929], [-1.619, -6.545, -2.929], [-3.239, -3.74, -2.929], [-4.858, -0.935, -2.929], [-1.619, -0.935, -2.929], [-1.619, -8.415, -2.296], [-3.239, -5.61, -2.296], [-4.858, -2.805, -2.296], [1.619, -8.415, -2.296], [0.0, -5.61, -2.296], [-1.619, -2.805, -2.296], [0.0, -11.219, -2.296], [0.0, 0.0, -2.296], [-1.619, -8.415, -0.316], [-3.239, -5.61, -0.316], [-4.858, -2.805, -0.316], [1.619, -8.415, -0.316], [0.0, -5.61, -0.316], [-1.619, -2.805, -0.316], [0.0, -11.219, -0.316], [0.0, 0.0, -0.316], [-3.239, -9.35, 0.316], [1.619, -6.545, 0.316], [0.0, -3.74, 0.316], [0.0, -9.35, 0.316], [-1.619, -6.545, 0.316], [-3.239, -3.74, 0.316], [-4.858, -0.935, 0.316], [-1.619, -0.935, 0.316], [-3.239, -9.35, 2.296], [1.619, -6.545, 2.296], [0.0, -3.74, 2.296], [0.0, -9.35, 2.296], [-1.619, -6.545, 2.296], [-3.239, -3.74, 2.296], [-4.858, -0.935, 2.296], [-1.619, -0.935, 2.296], [-1.619, -8.415, 2.929], [-3.239, -5.61, 2.929], [-4.858, -2.805, 2.929], [1.619, -8.415, 2.929], [0.0, -5.61, 2.929], [-1.619, -2.805, 2.929], [0.0, -11.219, 2.929], [0.0, 0.0, 2.929], [-1.631, -8.403, 4.9], [-3.256, -5.63, 4.916], [-4.861, -2.809, 4.904], [1.618, -8.402, 4.914], [-0.005, -5.615, 4.904], [-1.611, -2.83, 4.928], [-0.011, -11.217, 4.899], [0.011, 0.015, 4.9], [-3.24, -9.334, 5.536], [1.595, -6.542, 5.574], [0.031, -3.77, 5.539], [-0.012, -9.336, 5.501], [-1.618, -6.542, 5.542], [-3.26, -3.764, 5.499], [-4.863, -0.942, 5.531], [-1.614, -0.922, 5.443], [-0.056, -5.611, 8.304], [-1.611, -2.826, 7.802], [-1.626, -8.398, 8.131], [-1.609, -0.962, 7.424], [0.025, -3.762, 7.543], [1.551, -6.496, 7.562], [-4.864, -0.962, 7.495], [-3.246, -9.338, 7.516], [-1.614, -6.542, 7.513], [1.583, -8.397, 8.111], [-3.24, -3.763, 7.5], [-4.832, -2.818, 8.222], [-3.222, 0.001, 8.032], [-0.028, -9.337, 7.466], [3.223, -11.231, 8.09], [-3.257, -5.631, 8.133], [0.274, -6.637, 12.579], [-3.624, -2.831, 11.89], [1.57, -8.464, 10.04], [-4.813, -2.772, 10.133], [-3.107, -0.07, 9.954], [0.114, -9.55, 10.887], [3.156, -11.359, 10.036], [-3.087, -5.829, 10.052], [-1.492, -8.506, 10.119], [-4.79, -0.812, 10.667], [-0.403, -5.333, 10.243], [-3.534, -9.646, 10.846], [-4.262, -6.993, 11.201], [-2.0, -3.639, 11.18], [-1.633, -0.791, 11.217], [-1.884, -5.288, 11.04], [0.536, -3.869, 11.278], [-1.795, -8.062, 11.681], [0.801, -1.508, 12.848], [1.214, -9.828, 13.151], [-1.192, -2.707, 12.855], [-3.581, -0.38, 12.898], [-3.266, -8.862, 13.071], [-2.071, -6.388, 13.092], [-4.062, -5.306, 13.126], [-0.939, -0.447, 13.805], [1.228, -3.54, 13.698], [-0.691, -8.813, 13.441], [-0.647, -4.73, 14.108], [-2.805, -1.899, 14.279], [-2.09, -10.416, 14.158], [2.02, -7.499, 14.329], [-2.778, -4.143, 14.782], [-0.285, -6.908, 15.01], [-5.066, -1.26, 14.988], [2.252, -9.664, 15.227], [-0.7, -2.618, 15.297], [1.614, -5.454, 15.321], [-2.321, -8.211, 15.304], [0.118, -10.924, 15.244], [-5.012, -3.348, 16.071], [-1.019, -0.566, 16.212], [-2.66, -6.166, 16.099], [-0.21, -8.94, 16.186], [-3.068, -2.039, 16.461], [-2.234, -10.472, 16.465], [-0.754, -4.842, 16.43], [1.741, -7.646, 16.531], [0.712, -1.588, 17.31], [1.414, -10.002, 17.407], [-3.372, -4.396, 17.265], [-1.0, -7.179, 17.327], [-3.801, -0.27, 17.589], [-3.058, -8.706, 17.611], [-1.431, -3.08, 17.624], [0.929, -5.887, 17.632], [0.724, -3.782, 18.402], [-1.703, -0.996, 18.456], [-3.344, -6.601, 18.453], [-0.934, -9.405, 18.437], [-3.728, -2.399, 18.805], [3.547, -10.821, 18.817], [-1.302, -5.196, 18.828], [1.072, -7.998, 18.855], [0.623, -1.66, 19.674], [1.445, -10.077, 19.726], [-3.424, -4.475, 19.63], [-1.086, -7.294, 19.655], [-0.551, -11.402, 19.92], [-2.996, -8.621, 19.95], [-1.312, -2.97, 19.941], [1.12, -5.759, 19.944], [1.381, -3.433, 20.774], [-1.07, -0.658, 20.821], [-2.746, -6.245, 20.84], [-0.32, -9.093, 20.767], [-3.047, -1.975, 21.052], [-2.229, -10.388, 21.146], [-0.568, -4.751, 21.074], [1.804, -7.576, 21.051]]}}], "notes_on_the_results": {"notes": ["the relaxation of cell 1 stopped before it had settled, so those values aren't a fully relaxed interface's", "at electron barriers under 0.37 eV the Fermi level is inside r²SCAN's own conduction band, whose electrons may hold the barrier up", "in its cell the two crystals have mixed, so the interface isn't abrupt: the barrier there is that of the mixed layer found, and not of the contact's own crystal and face, and the interface energy includes the heat of that reaction, as far as this thin cell and short search let it go", "the search could add or remove atoms at the chemical potentials given, as if from a reservoir, and the interface energy includes what that gained; had the two crystals been their only source, with pure elements left over, the same cells would give 1.83 J/m², or less if those elements reacted in turn"]}, "run_times": ["structure search with the learned potential PET-MAD (229 atoms): 1,091 s on 16 vCPUs (AMD EPYC).", "r²SCAN relaxation in our DFT code (229 atoms): 5,157 s on 16 vCPUs (AMD EPYC).", "r²SCAN single point in our DFT code (229 atoms): 1,919 s on 60 vCPUs (Intel Xeon)."]}